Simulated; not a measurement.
{"material": "amorphous Si₃N₄", "defect": "Ir in place of Si", "method": "These results are calculated by density functional theory, in the hybrid HSE06 unless a key names another functional. The film is modelled by 6 periodic cells, with no surface, which were chosen from 32 for a low energy, a wide gap and few dangling bonds. First learned NEP potentials quenched them from the melt at about 20 K/ps and a chosen density, with springs against gas molecules, and the learned PET-MAD-S 1.6 annealed those. r²SCAN then aged each by keeping whichever of over 100 local disturbances lowered it, and r²SCAN+rVV10 relaxed it to zero stress. Plain r²SCAN then relaxed its atoms once more. Each site is a random Si atom of a cell. The film only relaxes about the defect, and isn't melted or annealed with it, so an impurity that was there during growth may be bonded otherwise. Our plane-wave PAW DFT code relaxed each charge at fixed volume and spin, first in r²SCAN (500 eV) from distorted starts and from the neighbouring charges' structures, and then in HSE06 (450 eV) from the best of those, at Γ. Spin–orbit coupling and zero-point motion are left out. Charged cells have Kumagai and Oba's correction, and vertical levels that of Gake et al., both in our own code, with the film's dielectric constants from perturbation theory in r²SCAN, at Γ in one to three of its cells.", "known_error": "In our tests, mostly on vacancies, H and main-group guests in oxides and nitrides, a site's thermodynamic level in HSE06 moved by 0.05 eV in VASP at the same structures (root mean square), by 0.2 in a cell four times as large, and by 0.2 with 60% more starts, which moved a mean of six sites by 0.1. Most hardly moved, and a few by 1 eV or more. Those starts moved HSE06's vertical levels by 0.4 eV, and formation energies in both HSE06 and r²SCAN by 0.2, apart from two sites in Si₃N₄. Where we compared them, HSE06's gaps of such cells lay from about 1.5 eV under measured ones (SiO₂ and AlN) to about 1 over (Nb₂O₅), so whether a level near an edge is in a real film's gap isn't settled.", "check_against_measurements": "We found no measured level of an identified defect in an amorphous nitride. In HSE06, eleven vertical levels in amorphous oxides were 0.9 eV from measured absorption, photoemission and detrapping energies (root mean square), which misses our bar of 0.6, though an absorption also has the attraction that these leave out. The error in a change was 1.2 eV, against 2.1 for predicting none. HSE06's thermodynamic levels in two silicate glasses failed against redox potentials in melts: under 80% of pairs were in order, and changes were worse than predicting none. A melt compensates each charge and these cells don't, and the errors follow the defect's charge, by about 1 eV for each unit.", "definitions": "A level is the Fermi level at which two relaxed charges are equal in energy, whatever barrier lies between them. A vertical level keeps the atoms of its first charge, and has no attraction between electron and hole. Each method's edges are its own highest filled and lowest empty levels of the same cell with nothing added. They can be tail states, and they and the film's own traps can lie on the miscoordinated atoms that a fast quench leaves. U is the level at which a charge gains an electron less that at which it loses one. It is given only at sites where every carrier is on or beside the defect, and the spin on the Ir changes in both steps with no bond between anions made or broken, so its mean needn't be the difference of the mean levels. A carrier counts as spread if under about half of it lies in a sphere of 15 atoms' volume. So small a cell can't hold a shallow, hydrogen-like state. A state with no unpaired electron is spin-restricted. Each method has its own state of each charge, which is the lowest that it found, except that one with a spread carrier has to be 0.7 eV lower to count, and one with a carrier trapped elsewhere 0.5 eV. Charges that weren't tried can be lower, as the film itself can trap further carriers. A bond is any contact within 0.45 Å of the covalent radii's sum that no third atom bridges at over 80°. Formation energies have the Fermi level at the method's own valence edge, and exchange atoms with fcc Ir and Si. They leave out what the glass itself gained, where undoing the defect shows a gain. If the Ir held all the change, its formal valence would be the charge plus 4. An atom's spin or share is that in its Voronoi cell.", "charges_tried": ["+1", "0", "−1", "−2", "−3"], "site": "3 of 6", "place_angstrom": [2.27, 0.89, 1.43], "bonds_of_the_Si_that_was_there_in_r2scan": "N at 1.70, N at 1.71, N at 1.73, N at 1.77 Å", "the_host_cells_atoms_by_number_of_bonds_in_r2scan": {"N": {"2": 2, "3": 58, "4": 4}, "Si": {"4": 46, "5": 2}}, "structure_before_relaxing_made_from_the_r2scan_host": {"lattice_angstrom": [[10.363, -0.041, -0.136], [-0.044, 10.863, -0.003], [-0.137, -0.004, 10.615]], "positions_angstrom": {"N1": [3.04, 2.51, 8.43], "N2": [-0.09, 9.05, 1.24], "N3": [1.96, 9.87, 6.26], "N4": [-0.07, 11.38, 4.75], "N5": [0.28, 3.41, 8.57], "N6": [6.81, 1.57, 6.49], "N7": [0.49, 6.35, 8.91], "N8": [5.92, 7.85, 3.99], "N9": [4.31, 0.57, 6.84], "N10": [3.05, 3.86, 4.14], "N11": [4.93, 1.54, 4.39], "N12": [10.06, 4.34, 0.41], "N13": [9.51, 6.53, 1.94], "N14": [2.11, 1.58, 4.83], "N15": [7.26, 5.48, 0.38], "N16": [8.99, 7.84, 4.51], "N17": [4.69, 0.67, 9.92], "N18": [4.78, 9.0, 10.05], "N19": [0.64, 0.8, 7.42], "N20": [9.69, 5.72, 6.24], "N21": [2.15, 7.24, 5.91], "N22": [6.83, 2.34, 9.8], "N23": [4.6, 6.34, 0.4], "N24": [0.63, 3.12, 2.92], "N25": [9.13, 1.8, 0.97], "N26": [2.05, 4.66, 6.71], "N27": [8.69, 7.51, 9.84], "N28": [7.23, 5.23, 6.66], "N29": [8.1, 3.93, 2.38], "N30": [4.66, 8.51, 6.81], "N31": [4.69, 3.41, 6.43], "N32": [3.4, 6.92, 8.5], "N33": [0.88, 5.75, 4.14], "N34": [4.54, 5.79, 5.53], "N35": [4.69, 3.61, 0.44], "N36": [1.81, 2.39, 0.62], "N37": [10.05, 8.76, 7.19], "N38": [7.55, 8.2, 1.79], "N39": [2.55, 10.18, 0.77], "N40": [6.65, 3.65, 4.76], "N41": [8.69, -0.62, 2.88], "N42": [6.31, 1.79, 1.8], "N43": [3.6, 1.41, 2.37], "N44": [8.1, 1.71, 3.92], "N45": [7.56, 7.81, 6.54], "N46": [8.73, 0.95, 8.56], "N47": [0.87, 8.62, 3.64], "N48": [9.04, 2.95, 6.47], "N49": [3.75, 7.38, 2.89], "N50": [0.96, 0.48, 2.42], "N51": [7.62, 5.99, 4.08], "N52": [3.59, 9.48, 4.52], "N53": [2.67, 10.45, 8.66], "N54": [5.63, 10.14, 2.57], "N55": [8.56, 5.0, 8.76], "N56": [6.17, 7.05, 8.76], "N57": [2.23, 7.42, 0.35], "N58": [7.39, 10.55, 0.2], "N59": [5.56, 5.2, 2.7], "N60": [2.22, 4.71, 9.71], "N61": [8.18, 10.38, 5.86], "N62": [0.71, 9.08, 9.41], "N63": [2.53, 4.99, 1.76], "N64": [6.62, 9.94, 8.14], "Si65": [9.86, 1.98, 7.73], "Si66": [3.51, 10.14, 10.1], "Si67": [7.54, 6.21, 9.46], "Si68": [3.42, 2.16, 3.93], "Si69": [7.61, 0.29, 7.33], "Si70": [-0.07, 7.1, 3.56], "Si71": [3.61, 1.02, 8.36], "Si72": [1.25, 0.56, 5.87], "Si73": [4.93, 6.43, 3.76], "Si74": [6.28, 8.32, 7.52], "Si75": [5.98, 10.22, 9.72], "Si76": [1.0, 5.84, 5.91], "Si77": [5.22, 0.94, 2.8], "Si78": [3.81, 9.92, 6.21], "Si79": [7.52, 7.58, 3.44], "Si80": [2.05, 8.69, 4.9], "Si81": [8.7, 0.21, 4.36], "Si82": [7.75, 2.52, 5.39], "Si83": [1.98, 3.71, 8.28], "Si84": [2.07, 6.41, 9.5], "Si85": [8.74, 4.54, 7.14], "Si86": [10.15, 4.77, 9.37], "Si87": [2.92, 3.82, 0.46], "Si88": [9.01, 7.86, 0.9], "Si89": [0.0, 9.91, 2.71], "Si90": [6.99, 4.6, 3.44], "Si91": [5.61, 5.08, 0.93], "Si92": [0.8, 1.6, 3.7], "Si93": [5.21, 1.77, 6.05], "Si94": [1.71, 4.5, 3.22], "Si95": [7.26, 9.9, 1.81], "Si96": [1.07, 9.98, 7.97], "Si97": [3.63, 7.11, 6.8], "Si98": [0.2, 2.86, 1.2], "Si99": [5.88, 4.57, 6.0], "Si100": [3.42, 4.32, 5.73], "Si101": [7.94, 2.22, 2.23], "Si102": [5.66, 2.2, 0.15], "Si103": [3.22, 6.58, 1.46], "Si104": [8.75, 5.05, 1.27], "Si105": [8.83, 8.81, 6.04], "Si106": [4.71, 7.31, 9.63], "Si107": [1.38, 8.93, 0.37], "Si108": [10.0, 7.84, 8.69], "Si109": [8.15, 6.4, 5.68], "Si110": [8.03, 1.26, 10.16], "Si111": [4.7, 8.87, 3.36], "Ir112": [2.27, 0.89, 1.43]}}, "gap_in_hse06_ev": 4.19, "gap_in_r2scan_ev": 3.3, "levels": [{"charges": "+1/0", "above_valence_edge_in_hse06_ev": 0.71, "below_conduction_edge_in_hse06_ev": 3.47, "above_valence_edge_in_r2scan_ev": 0.27}, {"charges": "0/−1", "above_valence_edge_in_hse06_ev": 1.81, "below_conduction_edge_in_hse06_ev": 2.38, "above_valence_edge_in_r2scan_ev": 1.32}, {"charges": "−1/−2", "above_valence_edge_in_hse06_ev": 3.01, "below_conduction_edge_in_hse06_ev": 1.18, "above_valence_edge_in_r2scan_ev": 2.37}, {"charges": "−2/−3", "above_valence_edge_in_hse06_ev": 4.02, "below_conduction_edge_in_hse06_ev": 0.16, "above_valence_edge_in_r2scan_ev": 3.27}], "vertical_levels": [{"from_charge": "+1", "to_charge": "0", "above_valence_edge_in_hse06_ev": 1.49, "below_conduction_edge_in_hse06_ev": 2.7}, {"from_charge": "0", "to_charge": "+1", "above_valence_edge_in_hse06_ev": 0.03, "below_conduction_edge_in_hse06_ev": 4.16}, {"from_charge": "0", "to_charge": "−1", "above_valence_edge_in_hse06_ev": 2.57, "below_conduction_edge_in_hse06_ev": 1.62}, {"from_charge": "−1", "to_charge": "0", "above_valence_edge_in_hse06_ev": 1.07, "below_conduction_edge_in_hse06_ev": 3.11}, {"from_charge": "−1", "to_charge": "−2", "above_valence_edge_in_hse06_ev": 3.77, "below_conduction_edge_in_hse06_ev": 0.41}, {"from_charge": "−2", "to_charge": "−1", "above_valence_edge_in_hse06_ev": 2.2, "below_conduction_edge_in_hse06_ev": 1.98}, {"from_charge": "−2", "to_charge": "−3", "above_valence_edge_in_hse06_ev": 4.75, "below_conduction_edge_in_hse06_ev": -0.56, "notes_on_hse06": ["Here it lies within the conduction band."]}, {"from_charge": "−3", "to_charge": "−2", "above_valence_edge_in_hse06_ev": 3.27, "below_conduction_edge_in_hse06_ev": 0.92}], "u_by_charge_in_hse06_ev": {"0": 1.1, "−1": 1.2, "−2": 1.02}, "states_in_hse06": [{"charge": "+1", "unpaired_electrons": 0, "carriers": "on or beside the defect", "lowest_of_the_charges_tried_at_fermi_levels": "below 0.71 eV", "formation_energy_in_r2scan_ev": 6.52, "correction_included_in_hse06_ev": 0.4, "bonds_of_the_added_Ir": "N at 1.82, N at 1.86, N at 1.92, N at 1.93 Å", "other_minima": [{"uncorrected_energy_over_this_in_hse06_ev": 0.26, "unpaired_electrons": 2, "carriers": "some trapped elsewhere in the film"}], "unpaired_electrons_tried_in_either_method": [0, 2, 4], "starts": {"HSE06": 2, "r²SCAN": 18}, "largest_force_ev_per_angstrom": 0.022, "relaxed_positions_of_atoms_that_moved_over_0.15_angstrom": {"N4": [-0.02, 11.29, 4.64], "N36": [1.79, 2.55, 0.55], "N39": [2.58, 9.92, 0.81], "Ir112": [2.46, 0.93, 1.18]}}, {"charge": "0", "unpaired_electrons": 1, "carriers": "on or beside the defect", "lowest_of_the_charges_tried_at_fermi_levels": "above 0.71 eV and below 1.81 eV", "formation_energy_in_r2scan_ev": 6.79, "bonds_of_the_added_Ir": "N at 1.89, N at 1.92, N at 1.93, N at 1.98 Å", "atoms_with_most_spin": [{"atom": "Ir112", "spin": 0.53}, {"atom": "N36", "spin": 0.17, "from_the_added_atom_angstrom": 1.9, "bonds": "Si at 1.75, Si at 1.75, Ir at 1.92 Å"}, {"atom": "N43", "spin": 0.1, "from_the_added_atom_angstrom": 1.9, "bonds": "Si at 1.73, Si at 1.76, Ir at 1.89 Å"}], "other_minima": [{"uncorrected_energy_over_this_in_hse06_ev": 1.07, "unpaired_electrons": 3}], "unpaired_electrons_tried_in_either_method": [1, 3, 5], "starts": {"HSE06": 2, "r²SCAN": 12}, "largest_force_ev_per_angstrom": 0.008, "relaxed_positions_of_atoms_that_moved_over_0.15_angstrom": {"N36": [1.8, 2.61, 0.58], "N39": [2.64, 9.79, 0.88], "N57": [2.16, 7.28, 0.34], "Ir112": [2.42, 0.88, 1.12]}}, {"charge": "−1", "unpaired_electrons": 0, "carriers": "on or beside the defect", "lowest_of_the_charges_tried_at_fermi_levels": "above 1.81 eV and below 3.01 eV", "formation_energy_in_r2scan_ev": 8.1, "correction_included_in_hse06_ev": 0.03, "bonds_of_the_added_Ir": "N at 1.95, N at 1.96, N at 1.96, N at 2.08 Å", "other_minima": [{"uncorrected_energy_over_this_in_hse06_ev": 0.29, "unpaired_electrons": 2}], "unpaired_electrons_tried_in_either_method": [0, 2, 4], "starts": {"HSE06": 2, "r²SCAN": 16}, "largest_force_ev_per_angstrom": 0.017, "relaxed_positions_of_atoms_that_moved_over_0.15_angstrom": {"N36": [1.78, 2.68, 0.55], "N39": [2.72, 9.68, 0.99], "N50": [1.07, 0.37, 2.39], "N57": [2.13, 7.24, 0.34], "Si66": [3.48, 10.08, 10.24], "Si92": [0.9, 1.52, 3.6], "Si107": [1.4, 8.79, 0.42], "Ir112": [2.35, 0.85, 0.99]}}, {"charge": "−2", "unpaired_electrons": 1, "carriers": "on or beside the defect", "lowest_of_the_charges_tried_at_fermi_levels": "above 3.01 eV and below 4.02 eV", "formation_energy_in_r2scan_ev": 10.47, "correction_included_in_hse06_ev": 0.49, "bonds_of_the_added_Ir": "N at 1.97, N at 2.03, N at 2.08, N at 2.11, Si at 2.35 Å", "atoms_with_most_spin": [{"atom": "Ir112", "spin": 0.65}], "other_minima": [{"uncorrected_energy_over_this_in_hse06_ev": 0.56, "unpaired_electrons": 3}], "unpaired_electrons_tried_in_either_method": [1, 3], "starts": {"HSE06": 2, "r²SCAN": 21}, "largest_force_ev_per_angstrom": 0.033, "relaxed_positions_of_atoms_that_moved_over_0.15_angstrom": {"N36": [1.76, 2.66, 0.53], "N39": [2.75, 9.62, 1.04], "N53": [2.64, 10.49, 8.82], "N57": [2.1, 7.21, 0.35], "Si66": [3.49, 10.16, 10.31], "Si92": [0.88, 1.5, 3.6], "Si107": [1.43, 8.79, 0.43], "Ir112": [2.36, 0.82, 0.92]}}, {"charge": "−3", "unpaired_electrons": 2, "carriers": "on or beside the defect", "lowest_of_the_charges_tried_at_fermi_levels": "above 4.02 eV", "formation_energy_in_r2scan_ev": 13.74, "correction_included_in_hse06_ev": 1.35, "bonds_of_the_added_Ir": "N at 2.01, N at 2.09, N at 2.12, N at 2.17, Si at 2.29 Å", "atoms_with_most_spin": [{"atom": "Ir112", "spin": 1.24}, {"atom": "N43", "spin": 0.12, "from_the_added_atom_angstrom": 2.2, "bonds": "Si at 1.68, Si at 1.70, Ir at 2.17 Å"}, {"atom": "N50", "spin": 0.11, "from_the_added_atom_angstrom": 2.1, "bonds": "Si at 1.65, Si at 1.65, Ir at 2.09 Å"}], "other_minima": [{"uncorrected_energy_over_this_in_hse06_ev": -0.42, "unpaired_electrons": 2, "carriers": "some trapped elsewhere in the film"}, {"uncorrected_energy_over_this_in_hse06_ev": 0.1, "unpaired_electrons": 0}, {"uncorrected_energy_over_this_in_hse06_ev": 0.16, "unpaired_electrons": 4, "carriers": "some trapped elsewhere in the film"}], "unpaired_electrons_tried_in_either_method": [0, 2, 4], "starts": {"HSE06": 4, "r²SCAN": 19}, "largest_force_ev_per_angstrom": 0.024, "relaxed_positions_of_atoms_that_moved_over_0.15_angstrom": {"N17": [4.83, 0.74, 9.82], "N22": [6.92, 2.45, 9.87], "N36": [1.75, 2.65, 0.47], "N39": [2.78, 9.57, 1.05], "N57": [2.07, 7.2, 0.35], "Si66": [3.46, 10.21, 10.3], "Si92": [0.9, 1.51, 3.63], "Ir112": [2.27, 0.75, 0.86]}}]}